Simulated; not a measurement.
{"formula": "LaAs2P3", "space_group": "P2_1/m", "property": "point defect", "of": {"defect": "P vacancy", "site": ["P", "2e", 0.2837, 0.25, 0.9325]}, "method": {"name": "r²SCAN supercell at one k-point, searched from several starting structures in PBEsol, corrected for its size, and set against HSE06's band edges", "program": "VASP 6.6.1, with our DFT code for the band edges and the permittivity, and pydefect 0.10.1 for the correction", "known_error": "Seven anion vacancies' levels were 0.6 eV from measured ones on average; formation energies were 0.5 eV off for Schottky and Frenkel pairs, nearly all in halides, and a like calculation of neutral oxygen vacancies was 0.8 eV off; those tests had no host whose gap r²SCAN closes."}, "caution": "Some of these results are doubtful; see the notes after them.", "values": {"host_band_gap_eV": 0.09, "stable_charges": [0, -1], "transition_levels": [{"charges": "0/-1", "above_valence_band_eV": 0.02, "below_conduction_band_eV": 0.07, "kind": "shallow acceptor"}], "formation_energy_with_fermi_level_at_valence_band_top_eV": {"0": 0.73, "-1": 0.75}, "formation_energy_with_fermi_level_in_mid_gap_eV": 0.71, "growth_for_these_energies": {"favours_the_defect": "most", "chemical_potentials_from_elements_at_0_K_eV": {"P": -0.09}, "in_equilibrium_with": ["the phases into which the crystal would decompose, in its place", "elemental As", "solid LaAs₂ from the Materials Project", "solid LaP₅ from the Materials Project"]}}, "structure": {"cell": {"a": 4.967, "b": 9.854, "c": 5.771, "beta": 107.26}, "sites": [["La", "2e", 0.0807, 0.25, 0.3861], ["As", "4f", 0.2785, 0.5517, 0.3778], ["P", "2e", 0.2837, 0.25, 0.9325], ["P", "4f", 0.3841, 0.593, 0.0219]], "relaxed_in": "r²SCAN", "starting_structure": "a calculated one, made by putting other elements into a structure from the Materials Project or the Crystallography Open Database and relaxing it with the learned potential PET-OMat"}, "ground_state": {"method": "r²SCAN", "program": "our DFT code", "energy_above_hull_meV_per_atom": 11, "magnetic_order": "none"}, "notes_on_the_results": {"notes": ["Charges from +3 to −1 were calculated, in a supercell of 48 atoms whose images lie 9.9 Å apart. There, at one mean-value k-point, away from Γ, VASP relaxed twelve defect structures with PBEsol, and then, with r²SCAN, the best at each charge that the defect held. A relaxation stops, often at its first step in the second functional, once it is predicted to gain under 4 meV more in the first or 8 meV in the second, and that gain is counted. One that runs out of steps may have up to 50 meV left. The size correction (after Kumagai and Oba) uses a static permittivity of 15 to 20 by axis, from our DFT code's perturbation theory with r²SCAN. That functional gives this crystal next to no gap, so the permittivity is a rough one, from a coarse k-mesh that avoids the points of high symmetry, and with the response to a field in HSE06. Of two sites it is on the one that is lowest at a charge of +3, by 0.13 eV in PBEsol. Its other charges were started only there, and on another site its levels may differ.", "Aligned by the mean electrostatic potential, HSE06's valence-band top lies 0.10 eV below r²SCAN's, and its conduction-band bottom 0.08 eV above r²SCAN's, whose bands overlap by 0.09 eV with the supercell's settings. Since its bands meet or nearly do, r²SCAN's edges needn't be the same states as HSE06's, so whatever rests on them is rough. Unless it is said below, a deep level stays put while those edges move, so its depth changes by that edge's shift.", "The level (0/−1) is shallow: no deeper state of its hole was found by a search that began in PBEsol, and a hydrogen-like model with a calculated band mass of 0.45 free-electron masses binds it by roughly 0.019 eV.", "At a charge of −1, its 2 nearest P (at first 2.22 Å away) move about 0.25 Å inwards.", "These energies put the crystal 11 meV per atom above its competing phases of other formulas, which is within the functional's error, so it is taken as level with them, which narrows the chemical potentials' range or fixes them.", "Much of the conduction-band bottom lies on La, whose 4f levels r²SCAN misplaces, so the defect's levels are less sure than usual.", "The level (0/−1) lies so near the conduction-band bottom that the charge −1 may not be stable. With so narrow a gap in r²SCAN the bands are far from parabolic, so the band mass is rough, and so is a shallow level's depth.", "The remaining notes are on the crystal's structure and ground state.", "The ground state's bands, in r²SCAN, touch or overlap only slightly, and that functional can close a real gap."]}, "run_times": {"this_property": ["Our DFT code, r²SCAN single point (12 atoms, 40 k-points): 13 s on 4 vCPUs (Intel Xeon Platinum 8259CL).", "Our DFT code, HSE06 single point with band energies, 2 runs (12 atoms, 72 k-points): 3.0 min (bands at 5 k-points) and 4.8 min (bands at 4 k-points) on 16 vCPUs (AMD EPYC).", "Our DFT code, r²SCAN single point with band energies (12 atoms, 90 k-points, bands at 4 k-points): 10 s on 4 vCPUs (AMD EPYC 9R45).", "Our DFT code, r²SCAN DFPT permittivity and Born charges with their ground state (12 atoms, 40 k-points): 28 min on 4 vCPUs (Intel Xeon Platinum 8259CL).", "Our DFT code, HSE06 DFPT permittivity and Born charges with their ground state (12 atoms, 40 k-points): 54 min on 32 vCPUs (Intel Xeon).", "Our DFT code, r²SCAN DFPT Γ-point phonons with their ground state (12 atoms, 40 k-points): 45 min on 4 vCPUs (Intel Xeon 6975P-C).", "pydefect, finite-size charge corrections, 11 runs: 2 to 3 s each on 4 vCPUs, summing to 25 s.", "Its runs, timed or not, include those on the perfect crystal, and any on an element, but not those behind its hull of competing phases."]}}